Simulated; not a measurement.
{"formula": "CoCrN2", "space_group": "R3m", "property": "electric field gradients and quadrupole couplings", "method": {"name": "r²SCAN", "program": "dft", "known_error": "In our tests on 74 crystals, none a known magnet or with a U, 83 quadrupole couplings lay typically 10% from the measured ones, but small ones can be far off, and in four salts with nearly degenerate d orbitals Fe's Mössbauer splittings were mostly 1.6 to 3 times too large."}, "notes": ["The gradients are for atoms at rest. Vzz is the tensor's principal value of largest size. A coupling is the size of eQVzz/h, for the isotope's tabulated quadrupole moment Q (Stone, IAEA, INDC(NDS)-0833, 2021). A site's number counts its element's sites in the structure's order.", "The gradients are those of the magnetic state, whose order, uneven filling of the orbitals or slight distortion can give a site a gradient or an asymmetry that the structure's symmetry forbids. Where it makes a site's atoms differ, the largest is given. An NQR line leaves out the hyperfine field of that order, which would split it.", "The remaining notes are on the crystal's structure and ground state.", "r²SCAN can give a metal moments that are too large, or that the real one lacks, and can choose the wrong order.", "r²SCAN puts the magnetic metals Cr, Fe and Co too low in energy beside many of their compounds, so this crystal's energy above the hull may be too high."], "structure": {"cell": {"a": 3.104, "c": 14.787}, "sites": [["Co", "3a", 0, 0, 0], ["Cr", "3a", 0, 0, 0.4937], ["N", "3a", 0, 0, 0.3704], ["N", "3a", 0, 0, 0.8686]], "relaxed_in": "r²SCAN", "starting_structure": "a calculated one from the Alexandria database"}, "values": {"sites": {"Co": {"Vzz_1e21_V_per_m2": -0.69, "asymmetry": 0.0, "Vzz_axis": "along c (towards a neighbouring N)", "isotope": "59Co", "quadrupole_coupling_size_MHz": 7.02, "highest_NQR_line_MHz": 1.51}, "Cr": {"Vzz_1e21_V_per_m2": -0.86, "asymmetry": 0.0, "isotope": "53Cr", "quadrupole_coupling_size_MHz": 3.11, "highest_NQR_line_MHz": 1.56}, "N1": {"Vzz_1e21_V_per_m2": -1.46, "asymmetry": 0.0, "isotope": "14N", "quadrupole_coupling_size_MHz": 0.719, "highest_NQR_line_MHz": 0.54}, "N2": {"Vzz_1e21_V_per_m2": 0.0}}}, "ground_state": {"method": "r²SCAN", "program": "dft", "energy_above_hull_meV_per_atom": 125, "magnetic_order": "ferrimagnetic"}, "notes_on_the_results": {"notes": ["By Löwdin's projections, Co's d orbitals hold 7.47 electrons, and dxy + dx²−y² − (dxz + dyz)/2 − dz² is −0.09, with z along the axis of Vzz. These counts move charge from anions to cations, so they compare only between sites with like neighbours, and to about 0.03 electron. A positive imbalance makes Vzz more positive, but uneven p orbitals, which aren't counted, often outweigh it.", "At N2, Vzz is under 0.005 in size, and is counted as zero.", "At Cr and N1, a coarser mesh of k-points may change the gradient by up to a quarter, or by 0.04 × 10²¹ V/m² where it is small.", "The remaining notes are on the crystal's structure and ground state.", "Another structure of this formula, one from our own calculations in space group P-4m2, lies 39 meV per atom below the crystal."]}, "run_times": {"this_property": ["r²SCAN single point with electric field gradients, 2 runs (4 atoms, spin-polarised): 57 s (10,584 k-points) and 1.8 min (27,436 k-points) on 16 vCPUs (AMD EPYC).", "r²SCAN single point (4 atoms, 6,912 k-points, spin-polarised): 42 s on 16 vCPUs (AMD EPYC).", "Together these used 55 vCPU-minutes."]}}